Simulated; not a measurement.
{"formula": "La4IrAsSe2", "space_group": "P2/m", "property": "orbital make-up of the electronic states", "method": {"name": "r²SCAN+rVV10, with Löwdin's projections of the states", "program": "our DFT code", "known_error": "In our tests on 61 crystals, our DFT code and VASP agreed within 0.05 eV on a centre and 1 point on a share nine times in ten, but another choice of orbitals often changes a share by 10 to 60% of itself, and typically moves a centre by 0.1 eV, or by 0.3 for an early metal's d and 0.7 for a metal's p."}, "notes": ["Our DFT code projects the states on free atoms' orbitals, made orthogonal by Löwdin's method, and our own script averages over energy, so counts and shares are approximate.", "A shell's centre is the mean energy of the middle 80% of its filled states, over all its element's atoms, and its marks are the means around their 10% and 90% points. Its count includes its share of the bonds, so a formally empty shell has one too.", "Energies are from the Fermi level, and states are counted down to −12 eV, or −17 for La 5d, As 4s, As 4p and Se 4p. A shell may have gaps between its marks, so its centre is a mean and needn't be a level. Weight in a distant band can pull a mark far out, and the centre too.", "Densities of states are of both spins, and are converged to about 5%, except beside narrow peaks and in dips. Those at the Fermi level are averaged over about 0.1 eV, so beside a steep edge they take in its tail.", "The rest of the states lies in shells that aren't named, such as most elements' outer s, or in no orbital, as between the atoms. Most metals' empty p shells aren't projected on, so their neighbours' counts and shares take in part of that weight.", "The d shell of La is wide enough to take in part of the neighbours' states, so its weight in the filled states and at the Fermi level can be too high.", "The f shell of La is empty in the free atom, so its count is mixed in from other states, and its weight in the filled states and at the Fermi level depends much on the projection.", "These states are calculated without spin–orbit coupling, which would split Ir 5d and Se 4p."], "values": {"filled_shells": {"La 5d": {"electrons_per_atom": 2.0, "centre_eV": -2.98, "lower_mark_eV": null, "upper_mark_eV": -0.2}, "La 4f": {"electrons_per_atom": 0.2, "centre_eV": -2.43, "lower_mark_eV": -3.8, "upper_mark_eV": -0.7}, "Ir 5d": {"electrons_per_atom": 8.0, "centre_eV": -2.7, "lower_mark_eV": -3.3, "upper_mark_eV": -2.1}, "As 4s": {"electrons_per_atom": 1.5, "centre_eV": -10.47, "lower_mark_eV": -10.5, "upper_mark_eV": -10.4}, "As 4p": {"electrons_per_atom": 3.8, "centre_eV": -2.45, "lower_mark_eV": -3.5, "upper_mark_eV": -2.0}, "Se 4p": {"electrons_per_atom": 4.6, "centre_eV": -3.92, "lower_mark_eV": -4.6, "upper_mark_eV": -2.5}}, "states_at_the_fermi_level_per_eV_per_atom": 0.77, "mean_states_per_eV_per_atom_in_ranges_from_the_fermi_level": {"−1.5 to 0 eV": 0.17, "−0.3 to 0 eV": 0.57, "0 to 0.3 eV": 0.74, "0 to 1.5 eV": 0.71}, "shares_at_the_fermi_level_percent": {"La 5d": 74, "La 4f": 6, "Ir 5d": 4, "Se 4p": 2, "As 4p": 2, "the rest": 12}, "states_at_the_fermi_level_per_eV_per_atom_of_its_element": {"La 5d": 1.13, "La 4f": 0.096, "Ir 5d": 0.22, "As 4s": 0.002, "As 4p": 0.12, "Se 4p": 0.074}}, "structure": {"cell": {"a": 7.451, "b": 4.269, "c": 7.52, "beta": 107.82}, "sites": [["La", "2m", 0.2371, 0, 0.7733], ["La", "2n", 0.2413, 0.5, 0.2361], ["Ir", "1a", 0, 0, 0], ["As", "1e", 0.5, 0.5, 0], ["Se", "1f", 0, 0.5, 0.5], ["Se", "1g", 0.5, 0, 0.5]], "relaxed_in": "r²SCAN+rVV10", "starting_structure": "a calculated one from the Alexandria database"}, "ground_state": {"method": "r²SCAN+rVV10", "program": "our DFT code", "energy_above_hull_meV_per_atom": 45, "magnetic_order": "none"}, "notes_on_the_results": {"notes": ["Part of La 5d lies far down, among the s bands, which pull its lower mark down to −7.1 eV, so that isn't given as a value.", "Within 1.5 eV of the Fermi level the density of states, per eV and atom and averaged over about 0.1 eV, is highest (1.17) at the upper end of that range. Unaveraged, it is under 0.002, as in a gap or a very light band, from about −1.72 to −0.72 eV."]}, "run_times": {"this_property": ["Our DFT code, r²SCAN+rVV10 single point with density of states (8 atoms, 200 k-points, 1,350-point k-mesh for the density of states): 39 s on 16 vCPUs (AMD EPYC)."]}}